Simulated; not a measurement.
{"formula": "MnSn2SbS5", "space_group": "Cmc2_1", "property": "magnetic ground state among collinear orders", "method": {"name": "r²SCAN+rVV10", "program": "dft", "known_error": "On metals of V to Ni other than oxides and halides in our tests, it told rightly whether a magnet has a net moment or is an antiferromagnet in 82 of 96, made strong magnets' net moments 14% too large on average, and gave moments to 13 of 22 that have no magnetic order. Its competing phases and elements may have used any of our builds. Put on one zero, their energies agreed within 0.13 meV per atom in nine of ten, but about one magnetic run in fifty ended in another state."}, "notes": ["The moments are spins alone, and a site's is that within a sphere whose radius is about 0.4 of its atom's shortest bond.", "A label such as S3 counts that element's sites, in the structure's order.", "The values with spin–orbit coupling rest on a further run, with no atom moved and the spins started along c. All the others leave it out.", "Plain r²SCAN's moments in the antiferromagnetic metals that we tested were about right where the measured ones are large, but 1 to 2 μB too high where those are about 2 μB or less. Plain r²SCAN also gives moments, small or large, to many metals that have no magnetic order."], "caution": "Some of these results are doubtful; see the notes after them.", "values": {"magnetic_order": "antiferromagnetic", "kind_of_order_is_decided_in_this_method": true, "net_moment_μB_per_formula_unit": 0.0, "site_moments_μB": {"Mn": [3.5, -3.5], "S3": [0.03, -0.03]}, "with_spin_orbit": {"sizes_of_spin_moments_μB": {"Mn": 3.5}}, "without_it_on_the_same_k_points": {"sizes_of_spin_moments_μB": {"Mn": 3.5}}, "list_of_orders": [{"order": "the ground state's order (spins opposed in all of the Mn–Mn pairs at 3.89 Å, all at 6.58 Å and half at 8.98 Å)", "energy_meV_per_magnetic_atom": -10.6}, {"order": "spins opposed in all of the Mn–Mn pairs at 3.89 Å, half at 6.58 Å and half at 8.98 Å", "energy_meV_per_magnetic_atom": -5.6}, {"order": "spins opposed in all of the Mn–Mn pairs at 3.89 Å, none at 6.58 Å and half at 8.98 Å", "energy_meV_per_magnetic_atom": -2.9}, {"order": "parallel spins", "energy_meV_per_magnetic_atom": 0}]}, "structure": {"cell": {"a": 3.874, "b": 17.596, "c": 12.485}, "sites": [["Mn", "4a", 0, 0.0628, 0], ["Sn", "4a", 0, 0.3592, 0.3138], ["Sn", "4a", 0, 0.3979, 0.9707], ["Sb", "4a", 0, 0.3045, 0.6802], ["S", "4a", 0, 0.0284, 0.3694], ["S", "4a", 0, 0.1598, 0.6686], ["S", "4a", 0, 0.192, 0.0289], ["S", "4a", 0, 0.2167, 0.3307], ["S", "4a", 0, 0.4761, 0.5902]], "relaxed_in": "r²SCAN+rVV10", "starting_structure": "a calculated one from the Alexandria database"}, "ground_state": {"method": "r²SCAN+rVV10", "program": "dft", "energy_above_hull_meV_per_atom": 118}, "notes_on_the_results": {"notes": ["By their coarse meshes of k-points, the list's energies can be several meV off.", "Spins are opposed in all of the Mn–Mn pairs at 3.87 Å. The spins form alternating (112) layers, 3.2 Å apart.", "This is the lowest state found from nine collinear starts. The list's distances and energies, per Mn, are from rougher runs with fewer k-points, on the structure relaxed from parallel spins. With the two compared states relaxed and with the full k-points, this state lies 33 meV per Mn below parallel spins. The list leaves out further states, from +5.9 up.", "By our own fit to the orders' energies, the couplings compete. So a non-collinear order, which this search leaves out, may be lower.", "This order ends lower than in the list, after a relaxation that strains the crystal by up to 1.2% and shifts atoms by up to 0.09 Å.", "The ground state's bands, in r²SCAN+rVV10, touch or overlap only slightly, and that functional can close a real gap."]}}